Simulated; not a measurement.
{"formula": "BaIr5Si3", "space_group": "Cmcm", "property": "electric field gradients and quadrupole couplings", "method": {"name": "r²SCAN", "program": "dft", "known_error": "These runs use's own PAW data, which differ from the ground state's."}, "notes": ["The gradients are for atoms at rest. Vzz is the tensor's principal value of largest size. A coupling is the size of eQVzz/h, for the isotope's tabulated quadrupole moment Q (Stone, IAEA, INDC(NDS)-0833, 2021). A site's number counts its element's sites in the structure's order.", "Spin–orbit coupling is left out, which can move the gradients at and beside Ir. In our tests it moved some heavy elements' by next to nothing, and Bi's in Bi₂Se₃ by over half."], "caution": "Some of these results are doubtful; see the notes after them.", "structure": {"cell": {"a": 3.948, "b": 12.55, "c": 12.405}, "sites": [["Ba", "4c", 0, 0.161, 0.25], ["Ir", "4a", 0, 0, 0], ["Ir", "8f", 0, 0.2015, 0.5665], ["Ir", "8f", 0, 0.4449, 0.1464], ["Si", "4c", 0, 0.8822, 0.25], ["Si", "8f", 0, 0.3845, 0.5358]], "relaxed_in": "r²SCAN", "starting_structure": "a calculated one from the Alexandria database"}, "values": {"sites": {"Ba": {"Vzz_1e21_V_per_m2": -3.13, "asymmetry": 0.86, "isotope": "137Ba", "quadrupole_coupling_size_MHz": 17.9, "highest_NQR_line_MHz": 9.98}, "Ir1": {"Vzz_1e21_V_per_m2": 17.2, "asymmetry": 0.58, "Vzz_axis": "at 59° to its shortest bond (to Si)", "isotope": "191Ir", "quadrupole_coupling_size_MHz": 340, "highest_NQR_line_MHz": 179}, "Ir2": {"Vzz_1e21_V_per_m2": -21.1, "asymmetry": 0.14, "Vzz_axis": "along b (towards a neighbouring Si)", "isotope": "191Ir", "quadrupole_coupling_size_MHz": 417, "highest_NQR_line_MHz": 209}, "Ir3": {"Vzz_1e21_V_per_m2": -22.2, "asymmetry": 0.63, "Vzz_axis": "towards a neighbouring Ir", "isotope": "191Ir", "quadrupole_coupling_size_MHz": 437, "highest_NQR_line_MHz": 233}, "Si1": {"Vzz_1e21_V_per_m2": 3.15, "asymmetry": 0.58}, "Si2": {"Vzz_1e21_V_per_m2": -3.54, "asymmetry": 0.31}}}, "ground_state": {"method": "r²SCAN", "program": "dft", "energy_above_hull_meV_per_atom": 87, "magnetic_order": "none"}, "notes_on_the_results": {"notes": ["By Löwdin's projections in the DFT code, Ir1's d orbitals hold 8.05 electrons, and dxy + dx²−y² − (dxz + dyz)/2 − dz² is −0.17, with z along the axis of Vzz; Ir2's d orbitals hold 8.05 electrons, and dxy + dx²−y² − (dxz + dyz)/2 − dz² is +0.04, with z along the axis of Vzz; Ir3's d orbitals hold 8.01 electrons, and dxy + dx²−y² − (dxz + dyz)/2 − dz² is +0.13, with z along the axis of Vzz. These counts move charge from anions to cations, so they compare only between sites with like neighbours, and to about 0.03 electron. A positive imbalance makes Vzz more positive, but uneven p orbitals, which aren't counted, often outweigh it.", "The gradient at Ir1, Ir2 and Ir3 is less sure than the known error says.", "At Ba, Si1 and Si2, a coarser mesh of k-points may change the gradient by up to a quarter, or by 0.04 × 10²¹ V/m² where it is small.", "Where the asymmetry is near 1, Vzz's sign and axis say little."]}, "run_times": {"this_property": ["r²SCAN single point with electric field gradients (18 atoms, 640 k-points): 6.1 min on 4 vCPUs (Intel Xeon).", "r²SCAN single point with electric field gradients on a coarser k-mesh as a check (18 atoms, 324 k-points): 32 s on 4 vCPUs (Intel Xeon).", "r²SCAN single point (18 atoms, 324 k-points): 34 s on 16 vCPUs (Intel Xeon).", "Together these used 36 vCPU-minutes."]}}